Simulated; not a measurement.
{"formula": "Sr2ZnPtO6", "space_group": "P2_1/c", "property": "band gap", "method": {"name": "HSE06, without phonons or spin–orbit coupling", "program": "dft", "known_error": "In our one test on a magnet of a 4d or 5d metal HSE06's gap was about 2 eV wider than the measured one, and in 44 magnetic insulators of 3d metals it missed by 0.7 eV on average."}, "notes": ["The least direct gap is taken within one spin.", "HSE06's band edges were sought on its k-mesh, at points where the ground state's bands lie at or near their edges, and where its own levels pointed to a narrower gap. So a place that symmetry doesn't fix is usually taken from those bands, and is only rough.", "HSE06 with spin–orbit coupling isn't set up here for magnets.", "Spin–orbit coupling, which is left out, may change this gap.", "Coordinates of k are in the reciprocal axes of the conventional cell.", "The remaining notes are on the crystal's structure and ground state.", "Without a U, r²SCAN can turn an insulating oxide or halide with moments into a metal.", "The magnetic orders were compared without spin–orbit coupling, which is strong on Pt, and can change which is lowest.", "r²SCAN can give a metal moments that are too large, or that the real one lacks, and can choose the wrong order."], "caution": "Some of these results are doubtful; see the notes after them.", "structure": {"cell": {"a": 5.627, "b": 5.583, "c": 9.7, "beta": 125.39}, "sites": [["Sr", "4e", 0.2529, 0.0233, 0.7496], ["Zn", "2a", 0, 0, 0], ["Pt", "2d", 0.5, 0, 0.5], ["O", "4e", 0.1989, 0.0047, 0.2564], ["O", "4e", 0.2597, 0.716, 0.0303], ["O", "4e", 0.3154, 0.2272, 0.0295]], "relaxed_in": "r²SCAN", "starting_structure": "a calculated one from the Alexandria database"}, "values": {"band_gap_eV": 0.52, "gap_type": "indirect", "valence_top_at": "near k = (0.38, 0.35, 0.12)", "conduction_bottom_at": "Γ", "least_direct_gap_eV": 0.68, "least_direct_gap_at": "Γ", "band_gap_with_spin_orbit_eV": null, "sizes_of_the_largest_moments_within_atomic_spheres_μB": {"Pt": 0.66, "O": 0.18}}, "ground_state": {"method": "r²SCAN", "program": "dft", "energy_above_hull_meV_per_atom": 32, "band_gap_eV": 0.0, "band_gap_with_spin_orbit_eV": 0.0, "magnetic_order": "ferromagnetic"}, "notes_on_the_results": {"notes": ["Both edges belong to the minority spin.", "HSE06's state is the lower of two that were found with the d or f orbitals filled differently, by 1 meV per atom.", "HSE06 can hold up moments and open a false gap in a compound of a 4d or 5d metal that is really a metal, as many ruthenates and molybdates are.", "The structure was relaxed as a metal's, since r²SCAN leaves it no gap.", "The remaining notes are on the crystal's structure and ground state.", "Spin–orbit coupling takes the ground state's density of states at the Fermi level from 0.38 to 0.25 per eV per atom.", "By the formula's charges, its Pt has four 5d electrons, and in an octahedron spin–orbit coupling usually leaves such an ion with no moment (J = 0). So the real crystal may well have no moments on Pt, and no order of them. In our tests K₂OsBr₆ and Ba₂YIrO₆ kept their moments even with the coupling, though both are really non-magnetic (Warzanowski et al., doi:10.1103/PhysRevB.108.125120, 2023; and Hammerath et al., arXiv:1707.06027, 2017)."]}, "run_times": {"this_property": ["HSE06 single point with band energies, 3 runs (20 atoms, 75 k-points, spin-polarised): from 2.6 min (bands at 10 k-points) to 4.4 min (bands at 16 k-points) on 16 vCPUs (AMD EPYC), summing to 10 min.", "PBEsol+U single point, 4 runs (20 atoms, 12 k-points, spin-polarised): 8 to 10 s each on 4 vCPUs (AMD EPYC), summing to 36 s.", "PBEsol+U search for the lowest filling of the orbitals (20 atoms, 12 k-points, spin-polarised, light settings): 48 s on 4 vCPUs (AMD EPYC).", "Together these used 2.8 vCPU-hours."]}}